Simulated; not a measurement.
{"formula": "MgZrCoRh", "space_group": "F-43m", "property": "magnetic moments under pressure", "method": {"name": "r²SCAN, from cells of slightly less and more volume with the shape and atoms relaxed, at 0 K", "program": "our DFT code", "known_error": "In our tests of r²SCAN on three strongly magnetic metals, the net moment's fall with pressure was within 12% of the measured one in two of them, but three times too small in YFe₂, and in 29 crystals whose d ln m/d ln V was 1 or more, another meta-GGA found no magnetic order in half, and typically differed by a factor of two in the rest."}, "notes": ["The remaining notes are on the crystal's structure and ground state.", "r²SCAN puts the magnetic metals Cr, Fe and Co too low in energy beside many of their compounds, so one that has been made can seem unstable, most of all where that element is among its competing phases.", "r²SCAN can give a metal moments that are too large, or that the real one lacks, and can choose the wrong order."], "caution": "The crystal's structure or ground state is in some doubt; see the notes after the results.", "structure": {"cell": {"a": 6.303}, "sites": [["Mg", "4a", 0, 0, 0], ["Zr", "4b", 0.5, 0.5, 0.5], ["Co", "4c", 0.25, 0.25, 0.25], ["Rh", "4d", 0.75, 0.75, 0.75]], "relaxed_in": "r²SCAN", "starting_structure": "a calculated one from the Alexandria database"}, "values": {"log_moment_slope_with_log_volume": 2.37, "hydrostatic_bulk_modulus_GPa": 130}, "ground_state": {"method": "r²SCAN", "program": "our DFT code", "energy_above_hull_meV_per_atom": 62, "magnetic_order": "antiferromagnetic"}, "repeats": [{"of": "a calculation under pressure", "report": ["This is VASP's calculation of the response to pressure, in r²SCAN, after the crystal was relaxed again.", "Under pressure: with 2% less and more volume (steps of 0.02 in ln V), and the shape and atoms relaxed, in the same magnetic order, the pressure changes by +2.72 and −2.49 GPa, which is a bulk modulus of 130 GPa.", "The integral of the spin density's size, which is 0.51 μB per atom, changes by −4.75% when squeezed and by +4.33% when stretched, so d ln m/d ln V is 2.27.", "To allow for noise, this repeat takes a kink 1.5 times as large as a first run would. It may leave a strained cell's shape less fully relaxed."], "run_times": {"this_calculation": ["The learned potential PET-OMat, finite-difference Hessian to precondition DFT's relaxation, 6 runs (8 atoms): 1 to 9 s each on 4 vCPUs (Intel Xeon), summing to 14 s."]}}], "notes_on_the_results": {"notes": ["With 2% less and more volume (steps of 0.02 in ln V), and the shape and atoms relaxed, in the same magnetic order, the pressure changes by +2.71 and −2.50 GPa, which is a bulk modulus of 130 GPa.", "The integral of the spin density's size, which is 0.50 μB per atom, changes by −4.92% when squeezed and by +4.57% when stretched, so d ln m/d ln V is 2.37.", "The remaining notes are on the crystal's structure and ground state.", "In its magnetic order, a distortion strains the crystal by up to 0.6%, which is averaged out in the structure that is given."]}, "run_times": {"this_property": ["Our DFT code, r²SCAN relaxation in a fixed cell, 5 runs (8 atoms, 720 k-points, spin-polarised, 1 step): 10 to 39 s each on 16 vCPUs, summing to 2.0 min."]}}